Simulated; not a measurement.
{"formula": "BaCu2GeS4", "space_group": "P3_121", "property": "elastic stiffness", "method": {"name": "r²SCAN, from the stresses under strains of about 1% with the atoms relaxed, at 0 K", "program": "dft", "known_error": "In our tests of r²SCAN on semiconductors and insulators without moments, the bulk modulus was typically 6% from the measured one (167 crystals), and the shear modulus 4%, mostly too high (57)."}, "notes": ["The constants are the independent ones, in Voigt's notation, with x along a and y in the plane of a and b.", "The first three moduli are a polycrystal's, as Hill's means of Reuss's and Voigt's bounds, and they give the sound speeds and the Debye temperature. The hydrostatic bulk modulus is a single crystal's, in the limit of zero pressure. The minimum conductivity is Cahill's estimate of what vibrations alone would carry in the same solid fully disordered, at high temperature, and isn't the crystal's.", "An elastically stable crystal can still have unstable vibrations.", "The remaining notes are on the crystal's structure and ground state.", "A measured crystal that otherwise matches it is reported with a distortion to a lower symmetry, which the calculated one lacks.", "r²SCAN puts Cu's and Ag's filled d levels too high, so such a compound's gap is typically 0.6 to 1.1 eV too narrow, and can close."], "values": {"bulk_modulus_GPa": 63.0, "shear_modulus_GPa": 33.6, "young_modulus_GPa": 85.7, "poisson_ratio": 0.27, "elastically_stable": true, "elastic_constants_GPa": {"C11": 107, "C12": 38.6, "C13": 42.1, "C33": 109, "C44": 34.0, "C14": 0.2}, "density_g_per_cm3": 4.47, "hydrostatic_bulk_modulus_GPa": 63.0, "bulk_modulus_bounds_GPa": [63.0, 63.0], "shear_modulus_bounds_GPa": [33.6, 33.7], "universal_anisotropy_index": 0.01, "bulk_over_shear_modulus": 1.87, "young_moduli_along_x_y_z_GPa": [84.7, 84.7, 84.5], "linear_compressibilities_along_x_y_z_per_TPa": [5.45, 5.45, 4.97], "longitudinal_sound_speed_km_per_s": 4.92, "transverse_sound_speed_km_per_s": 2.74, "mean_sound_speed_km_per_s": 3.06, "debye_temperature_K": 327, "minimum_lattice_thermal_conductivity_W_per_m_K": 0.75}, "measured": ["Measured on Cu2BaGeS4 (trigonal): density 4.432 g/cm³ (single crystal, calculated from X-ray cell).", "Measured on Cu2BaGeS4 (trigonal): density 4.43 g/cm³ (from lattice parameters, X-ray)."], "structure": {"cell": {"a": 6.229, "c": 15.446}, "sites": [["Ba", "3a", 0.4318, 0, "1/3"], ["Cu", "6c", 0.0684, 0.4218, 0.4221], ["Ge", "3b", 0.2886, 0, "5/6"], ["S", "6c", 0.0461, 0.5306, 0.0528], ["S", "6c", 0.0944, 0.7632, 0.498]], "relaxed_in": "r²SCAN", "starting_structure": "a measured one from the Crystallography Open Database"}, "ground_state": {"method": "r²SCAN", "program": "dft", "energy_above_hull_meV_per_atom": 0, "magnetic_order": "none"}, "notes_on_the_results": {"notes": ["The remaining notes are on the crystal's structure and ground state.", "The crystal's relaxation began in space group P3_1 with 24 atoms in the primitive cell, and ended within 0.03 Å of the higher symmetry of space group P3_121."]}, "run_times": {"this_property": ["r²SCAN relaxation in a fixed cell for the elastic constants, 5 runs (24 atoms, 50 k-points): from 16 s (1 step) to 59 s (5 steps) on 16 vCPUs (AMD EPYC), summing to 3.5 min."]}}